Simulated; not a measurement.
{"formula": "Ca5PdO6", "space_group": "C2/m", "property": "magnetic ordering temperature, exchange couplings and magnons", "method": {"name": "r²SCAN fit to collinear orders' energies, with a classical Monte Carlo", "program": "The DFT code and UppASD 6.0.2", "known_error": "On insulators in our tests, it came within a quarter of the measured ordering temperature for 8 of 17, and was mostly too high."}, "notes": ["The couplings are from the energies of collinear orders, with the relaxed crystal held. 10 runs were made, in cells of up to 24 atoms. The k-meshes have 30 to 32 points.", "They are fitted to E = −Σ J e·e over pairs of unit vectors, so a positive J favours parallel spins. There are 5 couplings, out to 7.5 Å, which take in those of longer bonds. They have as many terms as there are energies, so nothing tests the fit.", "The magnons are from linear spin-wave theory without anisotropy.", "The Curie–Weiss temperature is much rougher than an ordering temperature, and can have the wrong sign where couplings compete.", "A coupling's neighbours are the number of such pairs that an atom of its first site has, on average.", "With the same couplings, quantum spins S would have mean-field and Curie–Weiss temperatures (S + 1)/S times as large as these classical ones.", "The remaining notes are on the crystal's structure and ground state.", "r²SCAN can choose the wrong magnetic order, or give one to a crystal that really has none."], "caution": "The crystal's structure or ground state is in some doubt; see the notes after the results.", "structure": {"cell": {"a": 5.809, "b": 10.059, "c": 5.798, "beta": 109.43}, "sites": [["Ca", "2a", 0, 0, 0], ["Ca", "4g", 0, 0.3367, 0], ["Ca", "4h", 0, 0.1673, 0.5], ["Pd", "2d", 0, 0.5, 0.5], ["O", "4i", 0.2493, 0, 0.7504], ["O", "8j", 0.2489, 0.1671, 0.2481]], "relaxed_in": "r²SCAN", "starting_structure": "a calculated one from the Alexandria database"}, "values": {"neel_temperature_K": 6.5, "mean_field_temperature_K": 13, "curie_weiss_temperature_K": -10, "model_keeps_the_order": true, "magnon_bandwidth_meV": 3.6, "fastest_magnon_speed_km_per_s": 3.1, "slowest_magnon_speed_km_per_s": 0.52, "mean_spins_with_what_they_induce_μB": {"Pd": 2.0}, "chief_couplings": [{"pair": "Pd–Pd", "distance_Å": 5.81, "neighbours": 4, "spins": "parallel", "J_meV": 0.06}, {"pair": "Pd–Pd", "distance_Å": 5.81, "neighbours": 2, "spins": "parallel", "J_meV": 0.05}, {"pair": "Pd–Pd", "distance_Å": 5.81, "neighbours": 2, "spins": "opposed", "J_meV": 0.03}, {"pair": "Pd–Pd", "distance_Å": 6.7, "neighbours": 2, "spins": "opposed", "J_meV": -1.43}, {"pair": "Pd–Pd", "distance_Å": 7.49, "neighbours": 4, "spins": "opposed", "J_meV": -0.06}]}, "ground_state": {"method": "r²SCAN", "program": "dft", "energy_above_hull_meV_per_atom": 86, "magnetic_order": "antiferromagnetic"}, "notes_on_the_results": {"notes": ["All of one atom's couplings add up to: Pd +3.40 meV. In such a sum each counts as positive where it favours this order. In the model, parallel spins lie 3.0 meV per spin above this order, with the structure held.", "In the model this order is stable against every small turn, so no spiral, canting or other order lies lower.", "The remaining notes are on the crystal's structure and ground state.", "Without a U, the gap in r²SCAN of a compound with moments on an open d shell can be several times too narrow."]}, "run_times": {"this_property": ["r²SCAN single point, 6 runs (24 atoms, spin-polarised): from 33 s to 56 s (both of those: 32 k-points) on 4 vCPUs (Intel Xeon), summing to 4.4 min.", "r²SCAN single point, 4 runs (24 atoms, 32 k-points, spin-polarised): 13 to 26 s each on 16 vCPUs (Intel Xeon), summing to 68 s.", "UppASD, classical Heisenberg Monte Carlo temperature scan with the model's ground state and spin waves (2 spins and 14 couplings per cell, supercells of some thousands of spins): 19 s on 16 vCPUs (AMD EPYC).", "Together these used 41 vCPU-minutes."]}}